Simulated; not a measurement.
{"formula": "MnRh2IrO8", "space_group": "Cmmm", "property": "plasma frequency and Fermi velocity", "method": {"name": "r²SCAN+U (U = 1.7 eV on Mn)", "program": "The DFT code and BoltzTraP2 26.3.1", "known_error": "In our tests on 28 metals, its plasma frequencies missed the measured ones by 13% in the median and were mostly too high, most of all in the magnets Fe and FeSn, at 1.7 and 2.6 times the measured."}, "notes": ["BoltzTraP2 interpolated the bands from 704 irreducible k-points. The sums over the Fermi surface are at 300 K, without spin–orbit coupling. The plasma frequency is Drude's, unscreened. All electrons are taken to have one mean free path λ, which isn't calculated. Correlations that make electrons heavier are left out.", "These figures depend on the U, and this method can leave a real Mott insulator metallic.", "These are the figures of the magnetic order that is given, and can change much with that order.", "The remaining notes are on the crystal's structure and ground state.", "r²SCAN+U can choose the wrong magnetic order, or give one to a crystal that really has none."], "caution": "The crystal's structure or ground state is in some doubt; see the notes after the results.", "structure": {"cell": {"a": 6.317, "b": 6.342, "c": 6.104}, "sites": [["Mn", "2a", 0, 0, 0], ["Rh", "4l", 0, 0.5, 0.247], ["Ir", "2d", 0, 0, 0.5], ["O", "4g", 0.3004, 0, 0], ["O", "4h", 0.3023, 0, 0.5], ["O", "8n", 0, 0.1896, 0.2432]], "relaxed_in": "r²SCAN+U (U = 1.7 eV on Mn)", "starting_structure": "a calculated one from the Alexandria database"}, "values": {"plasma_frequency_eV": 1.95, "rms_fermi_velocity_1e5_m_per_s": 2.13, "resistivity_times_mean_free_path_1e-16_ohm_m2": 29.3, "lowest_plasma_frequency_eV": 1.82, "highest_plasma_frequency_eV": 2.16, "resistivity_times_mean_free_path_along_best_axis_1e-16_ohm_m2": 24.6, "resistivity_times_mean_free_path_along_worst_axis_1e-16_ohm_m2": 36.4, "spin_polarisation_of_current_percent": 18}, "ground_state": {"method": "r²SCAN+U", "program": "dft", "energy_above_hull_meV_per_atom": 20, "magnetic_order": "ferrimagnetic"}, "notes_on_the_results": {"notes": ["The plasma frequency is 2.16 eV along b, 1.86 along c and 1.82 along a, with a root mean square of 1.95.", "The resistivity times λ is 24.6 × 10⁻¹⁶ Ω m² along b, 29.0 along c and 36.4 along a, with a harmonic mean of 29.3.", "The mean plasma frequency is 1.50 eV for the majority spin and 1.25 eV for the minority spin, which add in squares. In these sums the two spins have 0.19 and 0.14 states per eV and atom, with root-mean-square velocities of 2.15 and 2.10 × 10⁵ m/s. With one relaxation time, the current's spin polarisation is 18%, in favour of the majority spin.", "The remaining notes are on the crystal's structure and ground state.", "The crystal comes out as a metal with its U, which suits insulators: a U favours moments, and an order of charges or orbitals that would open a gap can be missed."]}, "run_times": {"this_property": ["r²SCAN+U single point with band energies, 5 runs (12 atoms, 720 k-points, spin-polarised): from 22 s (bands at 111 k-points) to 46 s (bands at 704 k-points) on 16 vCPUs (AMD EPYC), summing to 2.7 min.", "BoltzTraP2, band interpolation and Boltzmann transport, 3 runs (12 atoms, 8 bands): from 4 s (111 irreducible k-points) to 6 s (704 irreducible k-points) on 4 vCPUs (AMD EPYC), summing to 15 s.", "Together these used 44 vCPU-minutes."]}}